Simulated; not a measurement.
{"formula": "Y4Ge3S12", "space_group": "R3c", "property": "electric field gradients and quadrupole couplings", "method": {"name": "r²SCAN", "program": "dft", "known_error": "In our tests on 74 crystals, 83 quadrupole couplings of various elements lay typically 10% from the measured ones, and within 25% four times in five, though small ones can be far off."}, "notes": ["The gradients are for atoms at rest. Vzz is the tensor's principal value of largest size. A coupling is the size of eQVzz/h, for the isotope's tabulated quadrupole moment Q (Stone, IAEA, INDC(NDS)-0833, 2021). A site's number counts its element's sites in the structure's order.", "The remaining notes are on the crystal's structure and ground state.", "The gap in r²SCAN is typically 20 to 30% too narrow, by our tests."], "caution": "Some of these results are doubtful; see the notes after them.", "structure": {"cell": {"a": 19.19, "c": 7.752}, "sites": [["Y", "6a", 0, 0, 0], ["Y", "18b", 0.0091, 0.2365, 0.2221], ["Ge", "18b", 0.1469, 0.4684, 0.3363], ["S", "18b", 0.0635, 0.3921, 0.5418], ["S", "18b", 0.0901, 0.204, 0.5092], ["S", "18b", 0.1221, 0.0566, 0.2493], ["S", "18b", 0.1494, 0.3791, 0.1628]], "relaxed_in": "r²SCAN", "starting_structure": "a guess, made by putting other elements into another crystal's structure, and relaxing or resizing it with learned potentials"}, "values": {"sites": {"Y1": {"Vzz_1e21_V_per_m2": -5.73, "asymmetry": 0.0}, "Y2": {"Vzz_1e21_V_per_m2": 6.9, "asymmetry": 0.94}, "Ge": {"Vzz_1e21_V_per_m2": 4.87, "asymmetry": 0.71, "isotope": "73Ge", "quadrupole_coupling_size_MHz": 23.1, "highest_NQR_line_MHz": 3.68}, "S1": {"Vzz_1e21_V_per_m2": 15.7, "asymmetry": 0.36, "Vzz_axis": "towards a neighbouring Ge", "isotope": "33S", "quadrupole_coupling_size_MHz": 26.4, "highest_NQR_line_MHz": 13.5}, "S2": {"Vzz_1e21_V_per_m2": 13.7, "asymmetry": 0.41, "Vzz_axis": "towards a neighbouring Ge", "isotope": "33S", "quadrupole_coupling_size_MHz": 23.0, "highest_NQR_line_MHz": 11.8}, "S3": {"Vzz_1e21_V_per_m2": 11.6, "asymmetry": 0.21, "Vzz_axis": "towards a neighbouring Ge", "isotope": "33S", "quadrupole_coupling_size_MHz": 19.5, "highest_NQR_line_MHz": 9.84}, "S4": {"Vzz_1e21_V_per_m2": 12.6, "asymmetry": 0.2, "Vzz_axis": "towards a neighbouring Ge", "isotope": "33S", "quadrupole_coupling_size_MHz": 21.1, "highest_NQR_line_MHz": 10.6}}}, "ground_state": {"method": "r²SCAN", "program": "dft", "energy_above_hull_meV_per_atom": 20, "magnetic_order": "none"}, "notes_on_the_results": {"notes": ["By Löwdin's projections, S1's p orbital along the axis of Vzz holds 1.29 electrons, and the two across it 1.70 each on average; S2's p orbital along the axis of Vzz holds 1.31 electrons, and the two across it 1.69 each on average; S4's p orbital along the axis of Vzz holds 1.31 electrons, and the two across it 1.68 each on average. These counts move charge from anions to cations, so they compare only between sites with like neighbours, and to about 0.03 electron. In our tests such counts followed large changes of a gradient, but not always those of about 10%.", "Where the asymmetry is near 1, Vzz's sign and axis say little."]}, "run_times": {"this_property": ["r²SCAN single point with electric field gradients (38 atoms, 54 k-points): 20 s on 16 vCPUs (AMD EPYC).", "r²SCAN single point (38 atoms, 54 k-points): 37 s on 16 vCPUs (AMD EPYC).", "Together these used 15 vCPU-minutes."]}}